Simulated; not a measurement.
{"material": "amorphous Sb₂₅As₁₄Se₆₁", "nominal_atomic_percent": {"As": 14.0, "Sb": 25.0, "Se": 61.0}, "how_its_cells_were_made": "A learned potential (a NEP) cooled 6 melts of about 100 atoms (starting temperature 1200 K) at 0.7 K/ps, under 0.3 GPa, and another, PET-MAD, annealed them. VASP, in r²SCAN+rVV10 without spin, then relaxed each glass's atoms and volume at 0 K. The melts were cooled under a load, which was chosen to bring six trial glasses near their measured densities. So fast a quench leaves more disorder than a real glass has, and the composition may really crystallise or unmix.", "cell": "Number 6 of 6. One cell's values scatter about the glass's.", "atoms_in_the_cell": {"As": 14, "Sb": 26, "Se": 62}, "structure": {"method": "A learned potential's quench, last relaxed in r²SCAN+rVV10 by our DFT code.", "cubic_cell_side_angstrom": 14.484, "positions_angstrom": {"As": [[13.14, 1.05, 0.2], [6.19, 1.74, 3.36], [0.65, 11.99, 4.95], [1.24, 3.69, 0.06], [5.08, 11.83, 11.16], [2.78, 2.19, 4.12], [2.89, 2.27, 13.28], [10.54, 7.47, 3.72], [2.51, 0.16, 5.67], [1.43, 6.95, 9.59], [4.13, 13.28, 3.43], [4.2, 11.57, 0.28], [9.93, 4.48, 1.68], [14.0, 8.86, 12.18]], "Sb": [[7.63, 7.55, 12.39], [12.35, 2.84, 8.88], [7.01, 5.73, 3.4], [6.34, 0.59, 11.86], [14.24, 8.4, 3.75], [1.87, 14.07, 9.19], [5.34, 4.85, 13.13], [9.95, 1.43, 3.05], [6.02, 5.49, 8.86], [10.34, 9.84, 0.09], [13.61, 5.76, 7.3], [3.68, 8.67, 7.23], [11.81, 0.13, 5.87], [2.87, 6.25, 3.78], [7.01, 2.03, 8.03], [13.61, 11.51, 0.76], [12.9, 5.46, 14.41], [14.04, 11.2, 8.35], [6.28, 11.67, 6.98], [10.42, 8.02, 10.03], [13.67, 13.94, 11.47], [10.14, 10.87, 7.26], [3.85, 8.51, 13.28], [6.85, 8.54, 5.22], [9.9, 14.21, 10.28], [10.04, 13.66, 0.01]], "Se": [[1.36, 4.07, 3.9], [9.54, 8.37, 7.55], [10.45, 6.79, 1.39], [7.58, 4.53, 1.16], [8.93, 11.71, 1.25], [11.57, 1.05, 11.81], [8.76, 9.63, 11.35], [3.12, 4.26, 11.89], [12.11, 14.13, 1.9], [5.98, 9.5, 8.36], [8.81, 6.0, 10.72], [12.01, 9.8, 2.13], [12.13, 7.41, 12.8], [2.25, 12.01, 6.7], [5.88, 10.12, 13.91], [1.44, 10.9, 3.09], [1.42, 7.34, 5.64], [14.44, 2.37, 1.68], [8.3, 1.85, 10.42], [7.83, 4.37, 7.39], [9.32, 5.6, 4.63], [5.18, 7.53, 11.26], [7.28, 8.21, 2.67], [0.61, 9.58, 14.19], [5.7, 12.74, 1.7], [4.44, 9.47, 4.87], [8.28, 12.22, 8.54], [12.58, 6.33, 4.26], [1.22, 7.12, 12.03], [11.92, 11.41, 13.17], [3.17, 10.63, 10.2], [0.8, 4.67, 9.05], [1.33, 7.28, 1.97], [0.34, 14.35, 4.53], [14.13, 3.81, 12.76], [0.85, 1.37, 10.8], [13.85, 13.82, 8.37], [13.87, 7.98, 8.92], [12.13, 2.54, 4.84], [4.49, 6.19, 6.83], [3.35, 0.8, 2.21], [11.24, 5.09, 8.28], [9.82, 13.73, 4.49], [1.13, 11.63, 10.9], [4.8, 2.84, 0.23], [10.41, 1.37, 7.84], [11.64, 11.05, 9.51], [5.18, 13.89, 9.78], [4.38, 6.5, 0.39], [2.45, 1.59, 7.5], [8.38, 0.95, 1.07], [7.93, 10.89, 5.07], [4.01, 13.15, 12.87], [13.05, 11.15, 5.67], [8.09, 13.23, 12.3], [5.92, 14.25, 4.74], [13.77, 2.78, 6.59], [4.81, 3.25, 4.72], [0.34, 13.96, 13.88], [10.79, 3.97, 13.98], [5.06, 3.09, 9.4], [8.07, 2.56, 4.56]]}}, "density": {"method": "The volume that VASP's r²SCAN+rVV10 gave after the learned potential's quench.", "known_error": "It was about 4% under the measured density in 32 chalcogenide glasses and films.", "g_per_cm3": 4.98}, "thermal_conductivity": {"method": "Calculated by the harmonic theory of Allen and Feldman, in r²SCAN+rVV10 without spin, by our plane-wave PAW DFT code. That relaxed the cell's atoms again at its volume, to 0.003 eV/Å, and found its force constants by perturbation theory, at 300 eV and Γ. They were interpolated to 4×4×4 wavevectors, with the long-ranged forces of the Born charges. A mode's diffusivity sums its couplings to the others by the heat flux, and we gave that sum's delta function a Gaussian's standard deviation of 0.34 meV, which is four spacings of the lower half of the modes. The modes have Bose–Einstein statistics, and the structure is frozen at every temperature. Anharmonicity, the long free paths of sound waves, any electrons' heat and a film's interfaces are left out.", "known_error": "It usually reads low, and it failed its check on changes. For about 35 chalcogenide glasses and films at room temperature, it gave a median of about 0.75 of the measured value, and 0.6 to 1.15 for eight in ten. Most bulk selenides read about 0.7, as did Ge₂Sb₂Te₅, the best-measured film, while one laboratory's films and two Te-rich glasses mostly read high. It followed the changes among bulk Ge–Ga–Se glasses, but among like tellurides it did worse than assuming none. Other temperatures are unchecked, and many such glasses soften or crystallise below 600 K.", "cautions": ["Some of these results are doubtful; see the notes after them."], "at_300_k_w_per_m_k": 0.168, "along_x_y_and_z_at_300_k_w_per_m_k": [0.174, 0.177, 0.154], "by_temperature_w_per_m_k": {"100 K": 0.152, "150 K": 0.161, "200 K": 0.165, "250 K": 0.167, "300 K": 0.168, "400 K": 0.169, "500 K": 0.17, "600 K": 0.17}, "notes_on_the_results": {"cautions": ["In this cell, some interpolated modes away from Γ are imaginary, and are left out."]}}, "run_times": ["r²SCAN+rVV10 relaxation, perturbation theory with a field and Allen–Feldman sums in our DFT code (102 atoms): 1,586 s on 16 vCPUs (AMD EPYC)."]}